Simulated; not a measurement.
{"formula": "Sr2AlSbS5", "space_group": "Cmc2_1", "property": "effective masses", "method": {"name": "r²SCAN without spin–orbit coupling or phonons, as the bare bands' conductivity masses, averaged over each edge's carriers at 300 K", "program": "The DFT code and BoltzTraP2 26.3.1", "known_error": "In our tests against HSE06 with spin–orbit coupling, r²SCAN's mean masses were 8% off for the electrons of 12 semiconductors and 13% off for the holes of nine, which were mostly too light."}, "notes": ["A carrier's mass is the harmonic mean over directions.", "The distance to the next band is the least at one k-point, among the states within 0.1 eV of the edge.", "Spin–orbit coupling on its heavy atoms can change the masses markedly.", "Coordinates of k are in the reciprocal axes of the conventional cell.", "The remaining notes are on the crystal's structure and ground state.", "The gap in r²SCAN is typically 20 to 30% too narrow, by our tests."], "values": {"electron_mass_mₑ": 0.68, "electron_masses_by_direction_mₑ": {"along a": 0.25, "along b": 4.5, "along c": 6.0}, "electron_density_of_states_mass_mₑ": 2.1, "effective_density_of_conduction_states_at_300_K_per_cm3": 7.6e+19, "conduction_bottom_at": "near k = (0, 0.67, 0)", "distance_to_the_next_conduction_band_eV": 0.0, "hole_mass_mₑ": 0.94, "hole_masses_by_direction_mₑ": {"along a": 0.49, "along c": 0.95, "along b": 10}, "hole_density_of_states_mass_mₑ": 2.4, "effective_density_of_valence_states_at_300_K_per_cm3": 9.3e+19, "valence_top_at": "near k = (0.23, 0.92, 0.06)", "distance_to_the_next_valence_band_eV": 0.05}, "structure": {"cell": {"a": 3.947, "b": 17.549, "c": 12.576}, "sites": [["Sr", "4a", 0, 0.1116, 0], ["Sr", "4a", 0, 0.1286, 0.3516], ["Al", "4a", 0, 0.4531, 0.2649], ["Sb", "4a", 0, 0.2018, 0.6432], ["S", "4a", 0, 0.0147, 0.6783], ["S", "4a", 0, 0.2842, 0.9982], ["S", "4a", 0, 0.3272, 0.3044], ["S", "4a", 0, 0.3403, 0.6734], ["S", "4a", 0, 0.4911, 0.9226]], "relaxed_in": "r²SCAN", "starting_structure": "a calculated one from the Alexandria database"}, "ground_state": {"method": "r²SCAN", "program": "dft", "energy_above_hull_meV_per_atom": 34, "magnetic_order": "none"}, "run_times": {"this_property": ["r²SCAN single point with band energies, 6 runs (18 atoms, 24 k-points): from 14 s (bands at 34 k-points) to 48 s (bands at 320 k-points) on 16 vCPUs (AMD EPYC), summing to 3.5 min.", "r²SCAN single point with band energies (18 atoms, 24 k-points, bands at 1 k-point): 22 s on 4 vCPUs (AMD EPYC).", "BoltzTraP2, band interpolation and Boltzmann transport (18 atoms, 5 bands, 484 irreducible k-points): 9 s on 4 vCPUs (Intel Xeon).", "Together these used 57 vCPU-minutes."]}}